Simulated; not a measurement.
{"formula": "NaBH4", "space_group": "P4_2/nmc", "property": "point defect", "of": {"defect": "Na vacancy"}, "method": {"name": "r²SCAN supercell at one k-point, searched from several starting structures in PBEsol, corrected for its size, and set against HSE06's band edges", "program": "VASP 6.6.1, with our DFT code for the band edges and the permittivity, and pydefect 0.10.1 for the correction"}, "notes": ["Charges from +1 to −1 were calculated, in a supercell of 96 atoms whose images lie 10.4 Å apart. There, at one mean-value k-point, away from Γ, VASP relaxed seven defect structures with PBEsol, and then, with r²SCAN, the best at each charge that the defect held. A relaxation stops, often at its first step in the second functional, once it is predicted to gain under 4 meV more in the first or 8 meV in the second, and that gain is counted. One that runs out of steps may have up to 50 meV left. The size correction (after Kumagai and Oba) uses a static permittivity of 4.9 to 7.6 by axis.", "The remaining notes are on the crystal's structure and ground state.", "The gap in r²SCAN is typically 20 to 30% too narrow, by our tests."], "caution": "Some of these results are doubtful; see the notes after them.", "values": {"host_band_gap_eV": 7.62, "stable_charges": [1, -1], "transition_levels": [{"charges": "+1/-1", "above_valence_band_eV": 2.7, "below_conduction_band_eV": 4.92}], "formation_energy_with_fermi_level_at_valence_band_top_eV": {"+1": 0.77, "-1": 6.17}, "formation_energy_with_fermi_level_in_mid_gap_eV": 2.36, "growth_for_these_energies": {"chemical_potentials_from_elements_at_0_K_eV": {"Na": -0.1}, "in_equilibrium_with": ["solid NaH from the Materials Project", "solid Na₂B₁₂H₁₂ from the Materials Project"]}}, "structure": {"origin_choice": 2, "cell": {"a": 4.294, "c": 5.802}, "sites": [["Na", "2a", 0.75, 0.25, 0.75], ["B", "2b", 0.75, 0.25, 0.25], ["H", "8g", 0.25, 0.5175, 0.6295]], "relaxed_in": "r²SCAN", "starting_structure": "a calculated one from the Materials Project"}, "ground_state": {"method": "r²SCAN", "program": "our DFT code", "energy_above_hull_meV_per_atom": 0, "magnetic_order": "none"}, "notes_on_the_results": {"notes": ["Aligned by the mean electrostatic potential, HSE06's valence-band top lies 0.55 eV below r²SCAN's, and its conduction-band bottom 0.25 eV above r²SCAN's, whose gap is 6.82 eV with the supercell's settings. Unless it is said below, a deep level stays put while those edges move, so its depth changes by that edge's shift.", "The level (+1/−1) takes more than one electron at once (negative U), and there the charge 0 lies 0.31 eV higher with its hole self-trapped (and its self-interaction taken out).", "At a charge of −1, its 12 nearest H (at first 2.42 to 2.53 Å away) move about 0.05 Å outwards, and its 2 nearest B (at first 2.90 Å away) move about 0.1 Å outwards. At a charge of +1, one H atom nearby moves 2.2 Å, into the empty site, and then has 1 H at 0.87 Å, while 5 other H atoms move 1.5 to 2.1 Å.", "By these energies the crystal can't form from H₂ at 1000 K and 1 bar (−0.71 eV for H), so the growth that needs the least of that gas is taken, whether or not it is the best.", "The following capture's numbers are only for information, and aren't settled, since one of its two states is never stable. At a charge of 0 the defect can capture an electron from the conduction-band bottom, which frees 5.23 eV. The atoms then move, by 3.7 amu^½ Å in mass-weighted distance, and give 2.66 eV to phonons, so the emission peaks at 2.57 eV. Of that relaxation, 0.56 eV is the correction for the cell's size, mostly for the ions' polarisation beyond it. The motion and its forces are only those within the cell. By the forces that set off that motion, the phonons' mean energy is 108 meV, and so the Huang–Rhys factor is 25. That makes the band 1.26 eV wide at half its height in the cold, and 1.28 eV at 300 K. The two states' parabolas cross 0.62 eV up, which is the classical barrier to capture without light. Any error in HSE06's gap passes into these energies. This capture is at the level (0/−1), 2.39 eV above the valence-band top and 5.23 eV below the conduction-band bottom. That isn't among the levels above, since the state at a charge of 0 misses being stable by 0.31 eV where it comes nearest. In that state the hole traps itself. 49% of its orbital is on one B, with 37% in all on two H nearby. The B's 4 bonds to H, of 1.22 Å, change by between −0.03 and +0.05 Å. The B moves 0.27 Å relative to those neighbours.", "With the Fermi level at the valence-band top, the formation energy is 3.78 eV at a charge of 0. By these runs that charge is never stable.", "With the Fermi level less than 1.45 eV below the conduction-band bottom its energy is below zero, so it would form until it had pushed the Fermi level back.", "Only the nearest neighbours are listed, so longer bonds may be left out. HSE06 often makes so wide a gap too narrow, by a few tenths of an eV or, in the widest, by over 2 eV, so levels may lie further from one edge or both than is given, and one just inside the true gap may be missed. The edges' error also passes into the formation energies of charged states, and of those with a shallow or localised carrier."], "on_the_method": {"known_error": "This sort of defect wasn't checked systematically, but donors' levels deeper than 0.1 eV were 0.4 eV from measured ones on average, and anion vacancies' 0.6 eV; formation energies were 0.5 eV off for Schottky and Frenkel pairs, nearly all in halides, and a like calculation of neutral oxygen vacancies was 0.8 eV off."}}, "run_times": {"this_property": ["Our DFT code, r²SCAN single point, 2 runs (12 atoms): 5 s (96 k-points) and 5 s (360 k-points) on 4 vCPUs (Intel Xeon).", "Our DFT code, HSE06 single point with band energies (12 atoms, 54 k-points, bands at 4 k-points): 10 s on 16 vCPUs (AMD EPYC).", "Our DFT code, r²SCAN single point with band energies (12 atoms, 245 k-points, bands at 4 k-points): 4 s on 4 vCPUs (AMD EPYC).", "Our DFT code, r²SCAN DFPT Γ-point phonons, permittivity and Born charges with their ground state (12 atoms, 96 k-points, further k-points of its own for the field's response): 17 s on 4 vCPUs (Intel Xeon Platinum 8488C).", "pydefect, finite-size charge corrections, 16 runs: 2 to 3 s each on 4 vCPUs, summing to 37 s.", "Its runs, timed or not, include those on the perfect crystal, and any on an element, but not those behind its hull of competing phases."]}}